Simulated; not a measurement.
{"material": "amorphous SiO₂/largely crystalline HfO₂ with an oxide layer of 75% Zr and 25% Ta", "family": "dipole layers between amorphous silica and largely crystalline hafnia", "design": {"dopant": "Zr", "codopant": "Ta", "share": 25}, "added_cations_1e14_per_cm2": {"Ta": 1.81, "Zr": 5.44}, "method": "Learned potentials made this structure. NEP89 quenched the two films, and PET-MAD relaxed them, and then, with every mass set to 25 u, melted the middle of the stack at 5000 K, held it at 3200 K for 4.5 ps, cooled it to 1400 K in 9 ps and then to 100 K, and relaxed it. r²SCAN at 500 eV (PAW, Γ point, dipole correction) then relaxed it for up to 12 steps, towards 0.12 eV/Å. Atoms tagged 0 stayed where the potentials put them, and those tagged 2 moved as one body. The undoped stacks' and crystalline oxides' values were calculated beforehand in the DFT code, with the same PAW files. A threshold shift is the vacuum step of a blank, which is the same stack with a layer of HfO₂, less this stack's.", "check_against_measurements": "This method missed its check: for six elements, differences between mean shifts were 0.32 V off, where 0.25 was allowed and predicting no change gives 0.44. That supports a large change's direction, and not its size. The other quantities are unchecked. No measured shift was compared for Zr.", "limits": "There is no silicon channel, gate metal or fixed charge, and the layer was put at the interface by hand. The potentials have no explicit long-range electrostatics. PET-MAD's energies favour large dipoles more than r²SCAN's do, so it probably exaggerates differences between layers. The slab's free faces can set its gap. The melt's height is fixed by an assumed volume for each oxide, which the added thickness mostly repeats.", "note": "This is one small glass. Its step scatters from glass to glass by 0.6 to 1.2 V, depending on the layer, so only the mean of many is a prediction. A state's shares are as the DFT code divides it among the atoms, and another division would give other shares.", "zero_of_the_shifts": "The blank only adds HfO₂ to HfO₂, which should shift nothing, yet its vacuum step lies 0.26 ± 0.05 V from that of the stack with no layer, for an unknown cause. So the zero of these shifts is unsure by about that much, and those from the blank were mostly more negative than the measured ones. This layer's mean shift is negative from the blank and positive from the stack with no layer, so the calculation doesn't show which way it moves a threshold.", "threshold_shift_of_all_cells_V": {"mean": -0.126, "standard_error": 0.059, "cells": 127, "mean_from_the_stack_with_no_layer": 0.139}, "r2SCAN": {"vacuum_step_hafnia_less_silica_eV": -1.599, "slab_gap_eV": 4.167, "highest_filled_state_shares": {"O": 0.96, "Si": 0.0, "Hf": 0.04, "Zr": 0.0, "Ta": 0.0}, "lowest_empty_state_shares": {"O": 0.35, "Si": 0.02, "Hf": 0.24, "Zr": 0.33, "Ta": 0.06}, "threshold_shift_V": 0.323, "largest_force_left_eV_per_angstrom": 0.094, "dopants": {"Ta": {"effective_coordination_number": 4.65, "oxygen_bond_angstrom": 1.918, "share_of_its_oxygens_on_Si": 0.33, "share_of_its_oxygens_on_Hf": 0.33}, "Zr": {"effective_coordination_number": 5.39, "oxygen_bond_angstrom": 2.086, "share_of_its_oxygens_on_Si": 0.43, "share_of_its_oxygens_on_Hf": 0.54}}, "Si_O_Si_bridges": 40, "oxygens_on_one_Si": 16, "O_O_bonds": 0}, "structure_from_the_learned_potentials": {"cell_angstrom": [10.5, 10.5, 30.0], "elements": "O O O O O O Si O Si Si Si O O O O O Si Si Si O O O O O O Si Si Si O O O Si O O O O Si O O O O Si O O O O Si Si O O Si Si O O Si O O O O O Si Si Si Si O O O Si O O O Si O O Hf O O Hf Hf Hf O O O Hf O O O O Hf O O O Hf O O Hf O O O O Hf O Hf O O Hf O O O O O O Hf Hf Hf O Hf Hf O O O Hf Hf O Hf O O O Hf O Hf O O O O O O O O Hf Hf O O Hf Zr O O Zr Ta O O O O O O O Zr O O Zr O O O O O Ta Zr Zr O", "tags": "0100011001001011101011011001110111101000011011110111000011000001101010102222111211211221221221212221112212222111221111111222111212112121212222111111111111111111111111111", "positions_angstrom": [[2.609, 7.785, 8.515], [7.218, 5.724, 12.399], [5.663, 5.964, 8.732], [4.306, 8.141, 6.567], [8.296, 1.01, 6.403], [7.971, 8.343, 12.125], [7.681, 1.458, 13.728], [8.242, 5.737, 7.727], [5.286, 4.387, 8.666], [1.773, 7.669, 13.644], [10.488, 8.053, 6.681], [6.395, 3.799, 7.656], [3.973, 2.764, 12.215], [2.153, 3.563, 5.947], [5.232, 3.705, 10.119], [1.347, 9.977, 9.501], [4.083, 2.662, 10.623], [8.825, 5.439, 6.24], [1.291, 8.362, 9.25], [3.838, 4.085, 8.004], [4.596, 1.172, 10.252], [5.452, 4.201, 14.285], [0.274, 1.742, 6.237], [7.9, 3.042, 13.311], [5.486, 8.875, 12.545], [6.728, 1.001, 6.734], [0.624, 3.317, 6.481], [4.668, 8.271, 13.801], [7.748, 6.85, 10.016], [10.018, 0.075, 11.213], [6.477, 1.127, 8.362], [5.668, 0.268, 9.467], [1.632, 6.346, 12.68], [6.669, 9.922, 10.401], [0.179, 9.528, 17.342], [6.797, 8.0, 7.751], [1.164, 3.487, 9.592], [1.538, 8.068, 6.163], [9.853, 0.628, 8.431], [2.889, 5.972, 6.492], [6.051, 10.086, 6.31], [0.699, 6.205, 11.35], [0.4, 2.167, 10.129], [4.785, 4.361, 5.587], [3.096, 8.644, 13.458], [2.686, 3.029, 9.91], [2.934, 2.535, 13.433], [0.15, 0.588, 9.823], [9.567, 6.902, 5.943], [0.919, 4.858, 10.453], [6.845, 9.511, 11.948], [8.132, 6.809, 11.582], [9.976, 4.324, 5.911], [4.895, 9.647, 8.631], [7.15, 6.618, 8.544], [6.222, 2.207, 5.75], [0.045, 9.954, 20.824], [1.104, 7.587, 10.625], [7.487, 4.775, 5.478], [0.604, 3.731, 8.035], [3.409, 4.463, 6.47], [5.507, 8.925, 7.313], [6.265, 3.812, 6.036], [8.081, 3.122, 17.209], [4.69, 6.672, 14.036], [0.049, 7.833, 8.332], [9.182, 0.851, 14.089], [2.859, 7.511, 6.931], [9.643, 6.275, 11.767], [9.984, 9.557, 6.332], [7.184, 0.449, 12.591], [9.77, 0.587, 6.824], [8.844, 3.542, 22.508], [1.852, 8.793, 22.515], [7.095, 10.207, 22.994], [3.595, 1.147, 24.522], [8.756, 10.402, 18.886], [1.664, 3.43, 20.318], [1.648, 8.149, 20.51], [5.346, 2.294, 24.096], [1.804, 1.148, 17.638], [10.324, 7.418, 20.565], [3.6, 8.838, 24.474], [2.69, 0.535, 16.005], [3.485, 7.197, 20.636], [1.848, 6.072, 22.706], [7.098, 6.398, 24.518], [8.343, 9.119, 15.843], [7.096, 4.957, 22.992], [1.847, 3.544, 22.511], [0.874, 0.289, 15.137], [5.35, 3.54, 22.509], [3.596, 10.206, 22.997], [7.166, 4.81, 20.779], [8.846, 8.791, 22.512], [6.956, 6.126, 18.979], [0.098, 6.398, 24.52], [5.345, 0.82, 22.708], [7.097, 1.148, 24.518], [4.335, 1.15, 17.112], [1.483, 7.84, 17.036], [2.523, 3.956, 14.071], [8.846, 2.295, 24.093], [3.598, 3.589, 24.468], [5.193, 7.171, 18.903], [1.849, 7.542, 24.098], [1.847, 0.821, 22.707], [0.096, 1.149, 24.52], [3.599, 6.396, 24.518], [10.294, 2.339, 19.709], [7.088, 7.428, 20.542], [3.81, 9.93, 20.853], [0.097, 10.208, 22.996], [3.597, 4.957, 22.992], [8.802, 8.592, 20.271], [7.411, 3.853, 15.932], [5.51, 3.47, 20.423], [3.507, 5.763, 18.995], [6.595, 6.853, 16.912], [1.957, 9.522, 19.114], [1.77, 6.942, 18.751], [5.348, 7.544, 24.094], [1.847, 2.294, 24.096], [0.096, 8.839, 24.471], [5.208, 8.49, 20.476], [7.36, 2.261, 20.405], [4.981, 1.698, 19.73], [8.847, 0.818, 22.706], [0.387, 0.461, 19.087], [5.345, 8.792, 22.509], [4.96, 8.174, 17.009], [6.972, 9.937, 20.841], [5.348, 6.069, 22.703], [0.084, 4.638, 20.89], [7.094, 8.84, 24.468], [2.223, 4.282, 18.69], [7.097, 3.591, 24.47], [5.355, 9.652, 18.616], [0.094, 3.59, 24.467], [0.097, 4.958, 22.993], [8.848, 7.544, 24.097], [8.848, 6.07, 22.706], [3.068, 9.204, 16.699], [8.911, 3.618, 20.362], [6.868, 0.696, 19.238], [3.718, 1.717, 14.649], [1.734, 1.565, 12.904], [5.367, 2.534, 16.018], [7.2, 4.688, 14.011], [1.97, 6.984, 15.116], [3.621, 4.416, 20.824], [5.387, 4.692, 18.865], [2.142, 1.513, 20.106], [6.724, 1.374, 14.99], [8.344, 4.251, 18.403], [5.24, 8.91, 15.181], [3.6, 5.321, 15.093], [6.823, 2.152, 17.666], [4.18, 4.051, 16.465], [9.589, 0.211, 16.131], [8.131, 6.161, 14.878], [9.293, 2.077, 16.897], [8.475, 7.449, 18.413], [10.262, 6.925, 16.512], [3.62, 6.635, 16.969], [8.464, 7.343, 16.364], [0.335, 0.154, 13.038], [3.487, 0.513, 19.006], [0.553, 8.703, 13.418]]}, "structure_after_r2SCAN": {"cell_angstrom": [10.5, 10.5, 30.0], "elements": "O O O O O O Si O Si Si Si O O O O O Si Si Si O O O O O O Si Si Si O O O Si O O O O Si O O O O Si O O O O Si Si O O Si Si O O Si O O O O O Si Si Si Si O O O Si O O O Si O O Hf O O Hf Hf Hf O O O Hf O O O O Hf O O O Hf O O Hf O O O O Hf O Hf O O Hf O O O O O O Hf Hf Hf O Hf Hf O O O Hf Hf O Hf O O O Hf O Hf O O O O O O O O Hf Hf O O Hf Zr O O Zr Ta O O O O O O O Zr O O Zr O O O O O Ta Zr Zr O", "tags": "0100011001001011101011011001110111101000011011110111000011000001101010102222111211211221221221212221112212222111221111111222111212112121212222111111111111111111111111111", "positions_angstrom": [[2.609, 7.785, 8.515], [7.246, 5.649, 12.468], [5.663, 5.964, 8.732], [4.306, 8.141, 6.567], [8.296, 1.01, 6.403], [7.948, 8.275, 12.14], [7.614, 1.351, 13.77], [8.242, 5.737, 7.727], [5.286, 4.387, 8.666], [1.746, 7.604, 13.672], [10.488, 8.053, 6.681], [6.395, 3.799, 7.656], [3.93, 2.707, 12.231], [2.153, 3.563, 5.947], [5.209, 3.705, 10.126], [1.332, 9.955, 9.522], [4.079, 2.638, 10.633], [8.825, 5.439, 6.24], [1.289, 8.343, 9.26], [3.838, 4.085, 8.004], [4.635, 1.159, 10.282], [5.403, 4.126, 14.34], [0.274, 1.742, 6.237], [7.843, 2.934, 13.37], [5.474, 8.782, 12.606], [6.728, 1.001, 6.734], [0.624, 3.317, 6.481], [4.643, 8.178, 13.855], [7.726, 6.785, 10.039], [9.994, 0.058, 11.225], [6.477, 1.127, 8.362], [5.684, 0.25, 9.475], [1.631, 6.296, 12.688], [6.643, 9.857, 10.416], [0.088, 9.416, 17.374], [6.797, 8.0, 7.751], [1.166, 3.457, 9.587], [1.538, 8.068, 6.163], [9.853, 0.628, 8.431], [2.889, 5.972, 6.492], [6.051, 10.086, 6.31], [0.704, 6.167, 11.351], [0.396, 2.146, 10.135], [4.785, 4.361, 5.587], [3.077, 8.568, 13.507], [2.688, 2.973, 9.892], [2.898, 2.459, 13.456], [0.135, 0.569, 9.833], [9.567, 6.902, 5.943], [0.934, 4.822, 10.459], [6.809, 9.429, 11.962], [8.124, 6.737, 11.605], [9.976, 4.324, 5.911], [4.895, 9.647, 8.631], [7.15, 6.618, 8.544], [6.222, 2.207, 5.75], [-0.06, 9.761, 20.901], [1.116, 7.545, 10.625], [7.487, 4.775, 5.478], [0.604, 3.731, 8.035], [3.409, 4.463, 6.47], [5.507, 8.925, 7.313], [6.265, 3.812, 6.036], [7.986, 2.948, 17.285], [4.653, 6.577, 14.083], [0.049, 7.833, 8.332], [9.113, 0.736, 14.126], [2.859, 7.511, 6.931], [9.648, 6.231, 11.766], [9.984, 9.557, 6.332], [7.126, 0.372, 12.606], [9.77, 0.587, 6.824], [8.713, 3.3, 22.595], [1.72, 8.551, 22.602], [6.964, 9.965, 23.081], [3.464, 0.905, 24.61], [8.631, 10.177, 19.0], [1.536, 3.219, 20.399], [1.555, 7.979, 20.577], [5.215, 2.052, 24.183], [1.734, 0.989, 17.703], [10.233, 7.236, 20.634], [3.469, 8.596, 24.561], [2.619, 0.422, 16.051], [3.371, 6.974, 20.731], [1.717, 5.829, 22.793], [6.966, 6.156, 24.605], [8.265, 8.97, 15.914], [6.965, 4.715, 23.079], [1.716, 3.302, 22.598], [0.814, 0.185, 15.171], [5.218, 3.298, 22.596], [3.465, 9.964, 23.084], [7.034, 4.601, 20.865], [8.715, 8.549, 22.599], [6.826, 5.937, 19.056], [-0.033, 6.156, 24.607], [5.214, 0.578, 22.795], [6.966, 0.906, 24.605], [4.261, 1.017, 17.162], [1.417, 7.71, 17.105], [2.475, 3.884, 14.084], [8.714, 2.053, 24.18], [3.467, 3.347, 24.555], [5.067, 6.985, 18.975], [1.718, 7.3, 24.185], [1.716, 0.579, 22.794], [-0.035, 0.907, 24.608], [3.467, 6.154, 24.606], [10.167, 2.144, 19.783], [6.969, 7.222, 20.62], [3.649, 9.691, 20.918], [-0.034, 9.966, 23.083], [3.466, 4.715, 23.079], [8.694, 8.391, 20.361], [7.325, 3.687, 16.005], [5.383, 3.261, 20.501], [3.38, 5.566, 19.077], [6.505, 6.718, 16.997], [1.822, 9.33, 19.149], [1.693, 6.782, 18.809], [5.216, 7.301, 24.181], [1.716, 2.052, 24.183], [-0.035, 8.597, 24.558], [5.088, 8.287, 20.557], [7.234, 2.056, 20.481], [4.855, 1.493, 19.81], [8.715, 0.576, 22.793], [0.272, 0.279, 19.15], [5.214, 8.55, 22.596], [4.866, 8.022, 17.077], [6.827, 9.732, 20.926], [5.216, 5.827, 22.79], [-0.047, 4.42, 20.985], [6.963, 8.598, 24.555], [2.081, 4.1, 18.781], [6.966, 3.349, 24.557], [5.247, 9.47, 18.69], [-0.037, 3.348, 24.554], [-0.035, 4.716, 23.08], [8.716, 7.301, 24.184], [8.716, 5.828, 22.793], [3.0, 9.107, 16.806], [8.785, 3.413, 20.45], [6.753, 0.495, 19.314], [3.647, 1.636, 14.694], [1.692, 1.494, 12.931], [5.294, 2.402, 16.084], [7.154, 4.585, 14.071], [1.902, 6.925, 15.15], [3.494, 4.198, 20.904], [5.265, 4.491, 18.946], [2.016, 1.305, 20.172], [6.642, 1.249, 15.023], [8.235, 4.066, 18.49], [5.165, 8.796, 15.265], [3.549, 5.218, 15.126], [6.732, 1.974, 17.742], [4.099, 3.926, 16.497], [9.51, 0.077, 16.141], [8.079, 6.018, 14.995], [9.204, 1.896, 16.99], [8.379, 7.247, 18.512], [10.198, 6.804, 16.607], [3.516, 6.499, 17.019], [8.396, 7.206, 16.47], [0.292, 0.092, 13.059], [3.366, 0.317, 19.043], [0.53, 8.64, 13.42]]}, "run_times": ["melt and quench of 2 cells with the learned potential PET-MAD, 64 runs (169 atoms): 3,575 to 5,745 s each on 4 vCPUs (AMD EPYC).", "r²SCAN relaxation, 128 runs (169 atoms): 101 to 1,097 s each on 16 vCPUs (AMD EPYC, Intel Xeon).", "HSE06 single point, 4 runs (169 atoms): 649 to 826 s each on 16 vCPUs (AMD EPYC, Intel Xeon)."]}